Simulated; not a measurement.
{"formula": "K3Fe2O4", "space_group": "Fdd2", "property": "Bader charges", "method": {"name": "r²SCAN+U (U = 2.5 eV on Fe), with Bader's analysis of the density", "program": "our DFT code", "known_error": "In our tests on over 100 crystals, our DFT code's and VASP's mean charges of an element differed by 0.01 e in the median, and by about 0.3 e at most, in perchlorates, where our DFT code's match a calculation with all the electrons."}, "notes": ["Sites are numbered by element in the order of the structure's list, and are given only where an element's atoms differ by 0.05 e or more.", "A Bader charge is not an oxidation state: in a salt it's usually smaller, and in an alloy it also counts how the atoms share the space.", "Our own script averages the atoms' charges, and gives any maximum of the density on a bond between two like atoms of a non-metal or metalloid to those atoms.", "The remaining notes are on the crystal's structure and ground state.", "In our tests on oxides, the gap in r²SCAN with a U missed measured ones by 0.5 eV on average, and was about as often too wide as too narrow.", "r²SCAN+U can choose the wrong magnetic order, or give one to a crystal that really has none.", "With a U, an order of the d orbitals can distort a crystal far more than it really does."], "caution": "The crystal's structure or ground state is in some doubt; see the notes after the results.", "structure": {"cell": {"a": 5.985, "b": 11.438, "c": 16.758}, "sites": [["K", "8a", 0, 0, 0], ["K", "8a", 0, 0, 0.218], ["K", "8a", 0, 0, 0.606], ["Fe", "8a", 0, 0, 0.414], ["Fe", "8a", 0, 0, 0.8001], ["O", "16b", 0.0159, 0.1825, 0.1121], ["O", "16b", 0.1201, 0.1188, 0.7343]], "relaxed_in": "r²SCAN+U (U = 2.5 eV on Fe)", "starting_structure": "a measured one from the Crystallography Open Database"}, "values": {"mean_charges_e": {"K": 0.81, "Fe": 1.52, "O": -1.37}, "charges_of_unlike_sites_e": {"Fe1": 1.34, "Fe2": 1.7}, "mean_basin_volumes_Å3": {"K": 18.7, "Fe": 11.0, "O": 16.3}}, "ground_state": {"method": "r²SCAN+U", "program": "our DFT code", "energy_above_hull_meV_per_atom": 36, "magnetic_order": "ferrimagnetic"}, "notes_on_the_results": {"notes": ["The remaining notes are on the crystal's structure and ground state.", "The crystal's relaxation began in space group Fddd with 18 atoms in the primitive cell, and didn't keep that symmetry.", "The lowest calculated mixture of competing phases rests on the fitted energy of Fe, with which that metal's compounds are usually off by 0.1 eV for each of its atoms, and seldom by over 0.3. Alloys and other metal-rich compounds of Fe are left out in r²SCAN+U, and one of them might lower the mixture."]}, "run_times": {"this_property": ["Our DFT code, r²SCAN+U single point with Bader charges (18 atoms, 160 k-points, spin-polarised): 56 s on 16 vCPUs (AMD EPYC)."]}}